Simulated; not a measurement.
{"title": "Diffusion of Cu through IrSi, by Ir vacancies", "series": ["Cu in silicides, on a metal's site", "Guests in IrSi, on the Ir site"], "method": "Plane-wave PAW DFT in our DFT code, in a neutral periodic cell of the ideal crystal, of fixed size, at 0 K, with no zero-point energy or spin–orbit coupling. The learned potential PET-OMat-S 1.0 proposed starting structures, and gives none of the values. r²SCAN relaxed them with quicker settings: a 2×2×2 k-mesh, a smearing of 0.2 eV, coarser grids, larger cores for a host's late metals, and plane waves that fade out around 390 eV. r²SCAN's energies are single points at those structures, on a 6×6×5 mesh (interpolated from a coarser one) with that cutoff at 570 eV and a search for lower electronic and magnetic states, and are extrapolated from a smearing of 0.1 eV to none. PBEsol, RPBE and optB86b-vdW gave single points on the coarse mesh, with spin only where r²SCAN has moments and with those structures stretched to each one's own lattice, and take r²SCAN's correction for the mesh.", "search": "The potential found 15 forms and tried 105 paths between them. r²SCAN then made 15 relaxations, screened the saddles that could matter by single points, and made 17 climbing-image elastic bands, from bent starts. No saddle's vibrations were calculated. The search allows one vacancy, within 5.1 Å of the guest, and at most one host atom on a wrong site, so it leaves out clusters of vacancies. This is diffusion through the perfect lattice, while in a real film grain boundaries are often much faster.", "definitions": "The migration barrier is the highest saddle of the lowest path found on which the guest can travel without end, over the defect's lowest form. The pair has to travel as a whole, so the vacancy must also get round the guest, or leave it and come back. A binding energy is positive where the two attract. The activation energies are the highest saddle over the lone guest on its site, with and without the cost of making the vacancy, and hold at low temperature while few guests are paired. But where a vacancy costs less than the binding energy, most guests on these sites are paired in equilibrium, so the one with equilibrium vacancies counts from the pair, and equals the migration barrier. Clusters aren't allowed for. A guest that prefers another sort of site has to pay that difference too. A removed host atom goes to a reservoir at either of two limits. Each is where the host meets that pure element (face-centred cubic Ir; diamond-cubic Si) or, if that comes first, where the other element's vacancies cost nothing. Each method has its own limits, which are named as in r²SCAN. These are outer bounds, which ignore antisites, the host's other compounds and any that the guest would form. A relaxation volume is by how much the defect would swell the crystal at a fixed shape (which the bulk modulus also assumes), and directions are on the conventional cell's three axes.", "known_errors": "Against measurements, the main method's activation energies with equilibrium vacancies, taken at a pure element's chemical potential or midway between the two and not at these records' narrower limits, were 51% off on average (2.25 eV, and at worst 101% too high, for Mo in MoSi₂) for 10 cases in TiC, ZrC, NbC, NiAl, MoSi₂, TiSi₂, CoSi₂ and TiN, and 9 were too high. That misses our mark for the values. The other functionals erred alike. The cell's size and the search's limits explain a part. The rest, which wasn't tested, is probably that real samples are off stoichiometry, and diffuse by clusters of defects or along boundaries. So diffusion in a real film may be many decades faster. The barrier wasn't checked apart from the other terms. In tests, a final mesh 1.6 times as dense moved 9 barriers by 0.01 eV on average (0.4% of their size, and 0.03 eV at most), and 21 vacancies' formation energies by 0.03 eV on average (1.4% of their size, and 0.13 eV at most). Cells of twice the size moved 14 barriers by 0.09 eV on average (3.0% of their size, and 0.39 eV at most), and 12 vacancies' formation energies by 0.07 eV on average (2.3% of their size, and 0.29 eV at most). VASP in our DFT code's place moved 7 barriers by 0.01 eV on average (0.3% of their size, and 0.02 eV at most), and 4 vacancies' formation energies by 0.01 eV on average (0.3% of their size, and 0.02 eV at most). The search can miss a lower path or form. Of 53 routes that a test searched again, twice as hard and with other potentials, 4 ended with a saddle or a resting form over 0.1 eV lower, and 2 with one that much higher, by up to 23% of the barrier. Binding energies are less sure in proportion. The denser mesh moved 7 of them by 0.03 eV on average (9% of their size, and 0.06 eV at most), and the larger cells moved 10 by 0.04 eV (10%, and 0.14 eV at most).", "doubts": ["Some of these results are doubtful; see the notes after them."], "host": {"name": "IrSi", "structure": "MnP type", "space_group": "Pnma (62)", "r²SCAN lattice constants, Å": [5.54, 3.259, 6.265], "r²SCAN bulk modulus, GPa": 242, "supercell": "96 sites, at least 11.61 Å from their images", "formation energy, eV per atom": {"r²SCAN": -0.73, "PBEsol": -0.73, "RPBE": -0.66, "optB86b-vdW": -0.65}, "r²SCAN mean Bader charges, e": {"Ir": -1.32, "Si": 1.32}, "r²SCAN chemical potentials, in eV from the pure elements'": {"Ir-rich": {"Ir": 0.0, "Si": -1.46}, "Si-rich": {"Ir": -1.46, "Si": 0.0}}}, "values": {"migration barrier, eV": {"r²SCAN": 3.16, "PBEsol": 3.16, "RPBE": 2.81, "optB86b-vdW": 2.85}, "vacancy's formation energy, eV": {"against pure Ir": {"r²SCAN": 1.83, "PBEsol": 1.8, "RPBE": 1.65, "optB86b-vdW": 1.65}, "Ir-rich": {"r²SCAN": 1.83, "PBEsol": 1.8, "RPBE": 1.65, "optB86b-vdW": 1.65}, "Si-rich": {"r²SCAN": 0.37, "PBEsol": 0.34, "RPBE": 0.32, "optB86b-vdW": 0.36}}, "activation energy with equilibrium vacancies, eV": {"Ir-rich": {"r²SCAN": 4.94, "PBEsol": 4.9, "RPBE": 4.42, "optB86b-vdW": 4.47}, "Si-rich": {"r²SCAN": 3.48, "PBEsol": 3.44, "RPBE": 3.1, "optB86b-vdW": 3.18}}, "binding energy of the lowest pair, eV": {"r²SCAN": 0.06, "PBEsol": 0.06, "RPBE": 0.03, "optB86b-vdW": 0.03}, "activation energy at a fixed concentration of vacancies, eV": {"r²SCAN": 3.11, "PBEsol": 3.1, "RPBE": 2.78, "optB86b-vdW": 2.82}, "r²SCAN binding energy of a pair 4.48 Å apart, eV": 0.0, "the path's highest hop that moves the guest": {"in which": "the guest moves 4.16 Å", "its top over the lowest pair, eV": {"r²SCAN": 2.36, "PBEsol": 2.47, "RPBE": 2.24, "optB86b-vdW": 2.34}}, "directions": "That barrier is for travel along [0 1 0] or any equivalent. A vacancy that goes further than 5.1 Å from the guest wasn't tried, and might open more directions at that barrier.", "migration barrier in all three dimensions (an upper bound), eV": {"r²SCAN": 3.2, "PBEsol": 3.22, "RPBE": 2.88, "optB86b-vdW": 2.88}, "agreement": "r²SCAN, PBEsol, RPBE and optB86b-vdW put the migration barrier from 2.81 to 3.16 eV, a spread of 11% of r²SCAN's value."}, "rates": {"about": "Each is log₁₀ of a rate in s⁻¹, as ν exp(−E/kT) with that functional's energy. ν is 3.3 THz, the frequency in a sine-shaped well of the limiting hop's r²SCAN height, length and mass. That leaves out the entropy and the number of equivalent hops, which can add two or more decades, and an error of 0.1 eV is 0.75 decades at 400 °C.", "one pair's passages over the highest saddle": {"100 °C": {"r²SCAN": -30.2, "PBEsol": -30.1, "RPBE": -25.4, "optB86b-vdW": -26.0}, "400 °C": {"r²SCAN": -11.2, "PBEsol": -11.1, "RPBE": -8.5, "optB86b-vdW": -8.8}, "800 °C": {"r²SCAN": -2.3, "PBEsol": -2.3, "RPBE": -0.7, "optB86b-vdW": -0.9}}}, "the lowest form, in r²SCAN": {"form": "The guest is on a site of Ir, 0.07 Å from its centre. Empty site: Ir (4.3 Å from the guest).", "guest's nearest atoms' distances, Å": {"Si": [2.43, 2.46, 2.53, 2.56, 2.57, 2.58], "Ir": [2.72, 2.75, 2.85, 2.97]}, "guest's Bader charge, e": 0.1, "guest's Bader volume, Å³": 11.6, "guest's moment, μB": 0.0, "relaxation volume, Å³": -5.0, "atoms around the guest (x y z from it, Å)": "Si -1.80 -0.04 -1.64; Si -1.03 -1.66 1.50; Si -1.14 1.74 1.44; Si 1.77 1.65 -0.81; Si 1.02 0.04 2.36; Si 1.77 -1.68 -0.82; Ir 2.65 -0.01 0.61; Ir -2.67 0.00 0.65; Ir 0.00 1.46 -2.44; Ir -0.01 -1.65 -2.47; Ir -0.01 -3.27 0.07; Ir -0.08 3.30 0.05"}, "the highest saddle, in r²SCAN": {"on a hop in which": "an atom of Ir moves 2.66 Å", "that atom's nearest atoms' distances, Å": {"Si": [2.3, 2.3, 2.32, 2.61, 2.78]}, "guest's nearest atoms' distances, Å": {"Si": [2.4, 2.46, 2.57, 2.57, 2.58, 2.58], "Ir": [2.69, 2.77, 2.85, 2.92]}, "guest's Bader charge, e": 0.08, "guest's Bader volume, Å³": 11.9, "guest's moment, μB": 0.0, "relaxation volume, Å³": -2.2, "atoms around the guest (x y z from it, Å)": "Si -1.79 0.09 -1.60; Si -1.03 1.64 1.52; Si 1.72 -1.71 -0.84; Si 1.05 -0.02 2.35; Si 1.81 1.67 -0.79; Si -1.28 -1.73 1.43; Ir 2.63 -0.10 0.59; Ir -2.70 0.06 0.64; Ir -0.06 -1.48 -2.44; Ir 0.00 1.59 -2.46; Ir 0.00 3.23 0.05"}, "path": {"about": "Energies here are r²SCAN's with the quicker settings, over form A, which is the lowest with the final ones. These hops can be repeated without end, and each round advances the guest by 1.63 Å along [0 1 0] on average.", "forms": {"A": {"energy, eV": 0.0, "form": "The guest is on a site of Ir, 0.07 Å from its centre. Empty site: Ir (4.3 Å from the guest)."}, "B": {"energy, eV": 0.46, "form": "The guest is on a site of Ir, 0.11 Å from its centre. Empty site: Ir (3.2 Å from the guest)."}, "C": {"energy, eV": 0.05, "form": "The guest is on a site of Ir, 0.09 Å from its centre. Empty site: Ir (4.4 Å from the guest)."}, "D": {"energy, eV": 0.05, "form": "The guest is on a site of Ir, 0.09 Å from its centre. Empty site: Ir (4.5 Å from the guest)."}, "E": {"energy, eV": 0.21, "form": "The guest is on a site of Ir, 0.08 Å from its centre. Empty site: Ir (4.1 Å from the guest)."}}, "hops": [{"from": "A", "to": "B", "in which": "an atom of Ir moves 2.66 Å", "top, eV": 3.13}, {"from": "B", "to": "B", "in which": "the guest moves 3.12 Å", "top, eV": 2.17}, {"from": "B", "to": "A", "in which": "an atom of Ir moves 2.66 Å", "top, eV": 3.13}, {"from": "A", "to": "C", "in which": "the guest moves 4.38 Å", "top, eV": 2.1}, {"from": "C", "to": "D", "in which": "an atom of Ir moves 2.89 Å", "top, eV": 3.12}, {"from": "D", "to": "E", "in which": "an atom of Ir moves 2.66 Å", "top, eV": 3.09}, {"from": "E", "to": "E", "in which": "the guest moves 4.16 Å", "top, eV": 2.35}, {"from": "E", "to": "D", "in which": "an atom of Ir moves 2.66 Å", "top, eV": 3.09}, {"from": "D", "to": "C", "in which": "an atom of Ir moves 2.89 Å", "top, eV": 3.12}, {"from": "C", "to": "A", "in which": "the guest moves 4.38 Å", "top, eV": 2.1}]}, "notes_on_the_results": {"doubts": ["A host atom's hop limits the path, and atoms can take wrong sites well under its top. Cycles with two host atoms on wrong sites weren't tried, so the barrier is an upper bound."]}, "run_times": ["r²SCAN relaxation of the perfect supercell, in our DFT code (96 atoms): 40 s on 16 vCPUs (AMD EPYC).", "r²SCAN single points at the full cutoff, on the fine mesh with a search for lower electronic states, and on the coarse mesh, in our DFT code, 11 runs (95 to 96 atoms): 33 to 37 s each on one H100.", "single points in PBEsol, RPBE, optB86b-vdW, in our DFT code, 4 runs (95 to 96 atoms): 10 to 53 s each on one H100.", "relaxations of a reference crystal or molecule in each functional, in our DFT code, 8 runs (1 to 8 atoms): 6 to 105 s each on 8 vCPUs (AMD EPYC).", "a search for forms and paths with the learned potential PET-OMat-S 1.0, which only proposes structures (95 atoms): 1,410 s on 8 vCPUs (AMD EPYC).", "a stretch of the search for the lowest path, which is many r²SCAN relaxations and elastic bands, in our DFT code (95 atoms): 273 s on one H100.", "a search for single sites' forms with the learned potential PET-OMat-S 1.0, which only proposes structures, 2 runs (95 to 96 atoms): 71 to 237 s each on 4 vCPUs (AMD EPYC, Intel Xeon).", "r²SCAN relaxations of one site, in our DFT code, 2 runs (95 to 96 atoms): 43 to 61 s each on 8 vCPUs (AMD EPYC, AMD EPYC 9755)."]}